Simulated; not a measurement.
{"formula": "Rh3In", "space_group": "I4/mmm", "property": "orbital make-up of the electronic states", "method": {"name": "r²SCAN, with Löwdin's projections of the states", "program": "our DFT code", "known_error": "In our tests on 61 crystals, our DFT code and VASP agreed within 0.05 eV on a centre and 1 point on a share nine times in ten, but another choice of orbitals often changes a share by 10 to 60% of itself, and typically moves a centre by 0.1 eV, or by 0.3 for an early metal's d and 0.7 for a metal's p."}, "notes": ["Our DFT code projects the states on free atoms' orbitals, made orthogonal by Löwdin's method, and our own script averages over energy, so counts and shares are approximate.", "A shell's centre is the mean energy of the middle 80% of its filled states, over all its element's atoms, and its marks are the means around their 10% and 90% points. Its count includes its share of the bonds, so a formally empty shell has one too.", "Energies are from the Fermi level, and states are counted down to −12 eV, or −17 for In 5s and In 5p. A shell may have gaps between its marks, so its centre is a mean and needn't be a level. Weight in a distant band can pull a mark far out, and the centre too.", "Densities of states are of both spins, and are converged to about 5%, except beside narrow peaks and in dips. Those at the Fermi level are averaged over about 0.1 eV, so beside a steep edge they take in its tail.", "The rest of the states lies in shells that aren't named, such as most elements' outer s, or in no orbital, as between the atoms. Most metals' empty p shells aren't projected on, so their neighbours' counts and shares take in part of that weight.", "These states are calculated without spin–orbit coupling, which would split In 5p."], "caution": "The crystal's structure or ground state is in some doubt; see the notes after the results.", "values": {"filled_shells": {"Rh 4d": {"electrons_per_atom": 8.3, "centre_eV": -2.62, "lower_mark_eV": -4.6, "upper_mark_eV": -0.8}, "In 5s": {"electrons_per_atom": 1.1, "centre_eV": -6.83, "lower_mark_eV": -8.3, "upper_mark_eV": -2.2}, "In 5p": {"electrons_per_atom": 2.1, "centre_eV": -3.88, "lower_mark_eV": -5.9, "upper_mark_eV": -1.3}}, "states_at_the_fermi_level_per_eV_per_atom": 0.79, "mean_states_per_eV_per_atom_in_ranges_from_the_fermi_level": {"−1.5 to 0 eV": 1.28, "−0.3 to 0 eV": 0.61, "0 to 0.3 eV": 1.41, "0 to 1.5 eV": 0.68}, "shares_at_the_fermi_level_percent": {"Rh 4d": 92, "In 5p": 3, "In 5s": 2, "the rest": 3}, "states_at_the_fermi_level_per_eV_per_atom_of_its_element": {"Rh 4d": 0.97, "In 5s": 0.052, "In 5p": 0.11}}, "structure": {"cell": {"a": 3.956, "c": 7.7}, "sites": [["Rh", "2a", 0, 0, 0], ["Rh", "4d", 0, 0.5, 0.25], ["In", "2b", 0, 0, 0.5]], "relaxed_in": "r²SCAN", "starting_structure": "a calculated one from the Alexandria database"}, "ground_state": {"method": "r²SCAN", "program": "our DFT code", "energy_above_hull_meV_per_atom": 44, "magnetic_order": "none"}, "notes_on_the_results": {"notes": ["Within 1.5 eV of the Fermi level the density of states, per eV and atom and averaged over about 0.1 eV, is highest (1.96) at −1.15 eV. It stays above half of that from −1.73 to −0.63 eV, which reaches beyond those 1.5 eV. Within 1.5 eV of the Fermi level it is lowest (0.25) at the upper end of that range.", "The remaining notes are on the crystal's structure and ground state.", "Learned potentials relaxed some other structures of this formula and put them higher, and DFT didn't calculate them, so one may still be lower."]}, "run_times": {"this_property": ["Our DFT code, r²SCAN single point with density of states (4 atoms, 10×10×10 k-mesh, 19×19×19 k-mesh for the density of states): 28 s on 4 vCPUs (AMD EPYC)."]}}